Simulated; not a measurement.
{"formula": "Y5AsTe5", "space_group": "C2/m", "property": "band gap", "method": {"name": "HSE06, without phonons or spin–orbit coupling, but for the values that name the coupling", "program": "dft", "known_error": "In our tests HSE06 closed several narrow gaps, of up to 0.3 eV, and an optical one of 0.75 eV. A zero can also be false where the real crystal has a lower symmetry."}, "notes": ["The calculation keeps the crystal's symmetry, so it could miss a gap that needs orbitals or charges to order, or atoms to pair."], "structure": {"cell": {"a": 13.554, "b": 6.076, "c": 8.534, "beta": 108.67}, "sites": [["Y", "2a", 0, 0, 0], ["Y", "4i", 0.3424, 0, 0.16], ["Y", "4i", 0.3438, 0, 0.6815], ["As", "2b", 0, 0.5, 0], ["Te", "2d", 0, 0.5, 0.5], ["Te", "4i", 0.1694, 0, 0.337], ["Te", "4i", 0.1635, 0, 0.824]], "relaxed_in": "r²SCAN+rVV10", "starting_structure": "a guess, made by putting other elements into a known structure and scaling its cell"}, "values": {"band_gap_eV": 0.0, "band_gap_with_spin_orbit_eV": 0.0}, "ground_state": {"method": "r²SCAN+rVV10", "program": "dft", "energy_above_hull_meV_per_atom": 17, "band_gap_eV": 0.0, "band_gap_with_spin_orbit_eV": 0.0, "magnetic_order": "none"}, "notes_on_the_results": {"notes": ["When HSE06 is made self-consistent with spin–orbit coupling, there is still no gap."]}, "run_times": {"this_property": ["HSE06 single point with band energies (11 atoms, 50 k-points, bands at 9 k-points): 41 s on 16 vCPUs (Intel Xeon).", "r²SCAN+SOC single point with band energies (11 atoms, 100 k-points, with a search for the band edges over many further k-points): 26 s on 16 vCPUs (AMD EPYC).", "HSE06+SOC single point with band energies (11 atoms, 50 k-points, bands at 3 k-points): 3.9 min on 32 vCPUs (Intel Xeon).", "r²SCAN single point (11 atoms, 30 k-points): 15 s on 4 vCPUs (Intel Xeon).", "r²SCAN single point (11 atoms, 288 k-points): 8 s on 16 vCPUs (AMD EPYC).", "r²SCAN single point with band energies (11 atoms, 135 k-points, bands at 196 k-points): 15 s on 16 vCPUs (Intel Xeon).", "Together these used 2.5 vCPU-hours."]}}